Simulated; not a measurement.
{"formula": "Ca2MgZn4Al3", "space_group": "P-4m2", "property": "plasma frequency and Fermi velocity", "method": {"name": "r²SCAN", "program": "The DFT code and BoltzTraP2 26.3.1", "known_error": "In our tests on 28 metals, its plasma frequencies missed the measured ones by 13% in the median and were mostly too high, most of all in the magnets Fe and FeSn, at 1.7 and 2.6 times the measured."}, "notes": ["BoltzTraP2 interpolated the bands from 654 irreducible k-points. The sums over the Fermi surface are at 300 K, without spin–orbit coupling. The plasma frequency is Drude's, unscreened. All electrons are taken to have one mean free path λ, which isn't calculated. Correlations that make electrons heavier are left out."], "structure": {"cell": {"a": 4.27, "c": 10.996}, "sites": [["Ca", "2g", 0, 0.5, 0.2592], ["Mg", "1a", 0, 0, 0], ["Zn", "1c", 0.5, 0.5, 0.5], ["Zn", "1d", 0, 0, 0.5], ["Zn", "2g", 0, 0.5, 0.8569], ["Al", "1b", 0.5, 0.5, 0], ["Al", "2g", 0, 0.5, 0.6304]], "relaxed_in": "r²SCAN", "starting_structure": "a calculated one from the Alexandria database"}, "values": {"plasma_frequency_eV": 5.79, "rms_fermi_velocity_1e5_m_per_s": 7.92, "resistivity_times_mean_free_path_1e-16_ohm_m2": 12.0, "lowest_plasma_frequency_eV": 5.65, "highest_plasma_frequency_eV": 5.86, "resistivity_times_mean_free_path_along_best_axis_1e-16_ohm_m2": 11.3, "resistivity_times_mean_free_path_along_worst_axis_1e-16_ohm_m2": 13.8}, "ground_state": {"method": "r²SCAN", "program": "dft", "energy_above_hull_meV_per_atom": 53, "magnetic_order": "none"}, "notes_on_the_results": {"notes": ["The plasma frequency is 5.86 eV in the ab plane and 5.65 along c, with a root mean square of 5.79. On their own k-mesh, these sums have 0.41 states per eV and atom at the Fermi level.", "The resistivity times λ is 11.3 × 10⁻¹⁶ Ω m² in the ab plane and 13.8 along c, with a harmonic mean of 12.0."]}, "run_times": {"this_property": ["r²SCAN single point with band energies (10 atoms, 256 k-points, bands at 50 k-points): 26 s on 4 vCPUs (Intel Xeon).", "r²SCAN single point with band energies, 6 runs (10 atoms, 256 k-points): from 12 s (bands at 105 k-points) to 21 s (bands at 654 k-points) on 16 vCPUs (AMD EPYC), summing to 96 s.", "BoltzTraP2, band interpolation and Boltzmann transport, 4 runs (10 atoms, 7 bands): from 7 s (50 irreducible k-points) to 15 s (654 irreducible k-points) on 4 vCPUs (AMD EPYC), summing to 40 s.", "Together these used 30 vCPU-minutes."]}}